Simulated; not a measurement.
{"material": "amorphous SiO₂/largely crystalline HfO₂ with an oxide layer of 50% Lu and 50% Nb", "family": "dipole layers between amorphous silica and largely crystalline hafnia", "design": {"dopant": "Nb", "codopant": "Lu", "share": 50}, "added_cations_1e14_per_cm2": {"Lu": 3.63, "Nb": 3.63}, "method": "Learned potentials made this structure. NEP89 quenched the two films, and PET-MAD relaxed them, and then, with every mass set to 25 u, melted the middle of the stack at 5000 K, held it at 3200 K for 4.5 ps, cooled it to 1400 K in 9 ps and then to 100 K, and relaxed it. r²SCAN at 500 eV (PAW, Γ point, dipole correction) then relaxed it for up to 12 steps, towards 0.12 eV/Å. Atoms tagged 0 stayed where the potentials put them, and those tagged 2 moved as one body. The undoped stacks' and crystalline oxides' values were calculated beforehand in the DFT code, with the same PAW files. A threshold shift is the vacuum step of a blank, which is the same stack with a layer of HfO₂, less this stack's.", "check_against_measurements": "This method missed its check: for six elements, differences between mean shifts were 0.32 V off, where 0.25 was allowed and predicting no change gives 0.44. That supports a large change's direction, and not its size. The other quantities are unchecked. No measured shift was compared for Lu. No measured shift was compared for Nb.", "limits": "There is no silicon channel, gate metal or fixed charge, and the layer was put at the interface by hand. The potentials have no explicit long-range electrostatics. PET-MAD's energies favour large dipoles more than r²SCAN's do, so it probably exaggerates differences between layers. The slab's free faces can set its gap. The melt's height is fixed by an assumed volume for each oxide, which the added thickness mostly repeats.", "note": "This is one small glass. Its step scatters from glass to glass by 0.6 to 1.2 V, depending on the layer, so only the mean of many is a prediction. A state's shares are as the DFT code divides it among the atoms, and another division would give other shares.", "zero_of_the_shifts": "The blank only adds HfO₂ to HfO₂, which should shift nothing, yet its vacuum step lies 0.26 ± 0.05 V from that of the stack with no layer, for an unknown cause. So the zero of these shifts is unsure by about that much, and those from the blank were mostly more negative than the measured ones.", "threshold_shift_of_all_cells_V": {"mean": 0.104, "standard_error": 0.074, "cells": 128, "mean_from_the_stack_with_no_layer": 0.369}, "r2SCAN": {"vacuum_step_hafnia_less_silica_eV": -1.622, "slab_gap_eV": 2.794, "highest_filled_state_shares": {"Si": 0.04, "O": 0.93, "Hf": 0.0, "Lu": 0.02, "Nb": 0.0}, "lowest_empty_state_shares": {"Si": 0.0, "O": 0.31, "Hf": 0.05, "Lu": 0.01, "Nb": 0.63}, "threshold_shift_V": 0.006, "largest_force_left_eV_per_angstrom": 0.117, "dopants": {"Lu": {"effective_coordination_number": 5.29, "oxygen_bond_angstrom": 2.203, "share_of_its_oxygens_on_Si": 0.3, "share_of_its_oxygens_on_Hf": 0.65}, "Nb": {"effective_coordination_number": 4.0, "oxygen_bond_angstrom": 1.877, "share_of_its_oxygens_on_Si": 0.18, "share_of_its_oxygens_on_Hf": 0.65}}, "Si_O_Si_bridges": 44, "oxygens_on_one_Si": 8, "O_O_bonds": 0}, "structure_from_the_learned_potentials": {"cell_angstrom": [10.5, 10.5, 29.0], "elements": "Si O Si O O O O O O Si O O O O Si Si O Si O Si O O O O Si O Si Si O O Si O O Si Si Si O O O Si O Si O O O Si Si Si Si O O O O O O O O O O O Si Si O O Si O O Si O O O O Hf O O O O O O O O O O O Hf Hf Hf O Hf O O O O O Hf Hf O O Hf O Hf O O O Hf O O O O Hf Hf O O Hf O O O O Hf Hf O O Hf Hf O O Hf O O Hf O O O Hf Hf O O O Hf O Hf O Hf O O O O O Lu O O O O Lu Nb O Lu O O Nb O O Nb O Nb O O Lu", "tags": "111010101100101011100001100001100000100110101101111001101110001000011100111121222112111212221112212122221211222122212111211211122111122112212222111111111111111111111111", "positions_angstrom": [[6.221, 8.108, 10.974], [9.798, 2.973, 10.637], [2.035, 0.08, 9.611], [9.895, 1.526, 5.976], [8.042, 4.598, 14.425], [2.95, 8.216, 5.254], [3.127, 0.781, 10.619], [3.954, 6.67, 8.679], [0.262, 4.664, 13.49], [8.289, 2.574, 11.034], [7.539, 0.433, 5.208], [5.524, 9.154, 5.179], [0.602, 0.724, 10.12], [8.316, 4.594, 7.62], [7.025, 0.195, 11.26], [4.426, 3.384, 8.502], [5.542, 4.66, 13.49], [7.25, 4.184, 8.822], [1.82, 3.047, 10.314], [0.412, 2.685, 6.519], [1.203, 8.597, 7.166], [1.874, 0.763, 8.144], [1.94, 2.366, 6.103], [7.275, 5.183, 10.085], [8.151, 6.242, 10.903], [10.326, 4.081, 5.954], [7.068, 9.426, 5.65], [8.041, 10.284, 8.249], [0.317, 2.795, 8.148], [5.472, 6.94, 11.711], [3.185, 2.477, 10.967], [9.375, 7.399, 7.2], [2.1, 6.208, 6.749], [9.219, 7.242, 5.582], [4.06, 9.236, 5.909], [2.875, 1.327, 6.954], [9.843, 10.168, 14.221], [3.12, 4.274, 8.174], [8.546, 5.795, 5.257], [8.024, 6.275, 14.169], [6.747, 9.268, 12.006], [1.636, 7.568, 5.976], [7.624, 7.632, 10.284], [5.764, 4.244, 8.149], [7.463, 2.782, 9.644], [6.807, 3.767, 13.551], [8.265, 1.59, 6.085], [4.0, 8.308, 8.914], [0.484, 6.794, 10.294], [3.357, 2.437, 12.525], [7.426, 10.28, 9.714], [0.289, 7.352, 5.049], [3.415, 0.221, 5.91], [9.677, 5.898, 10.52], [2.619, 9.049, 9.511], [9.588, 9.929, 7.913], [9.443, 6.718, 14.83], [4.407, 3.063, 10.079], [5.74, 1.039, 11.645], [7.849, 1.303, 7.664], [10.303, 8.498, 7.963], [2.657, 5.803, 8.223], [1.529, 6.0, 9.372], [7.112, 9.356, 7.282], [8.732, 4.411, 6.076], [4.313, 8.902, 7.46], [8.168, 8.371, 5.048], [0.476, 2.36, 9.727], [5.179, 8.745, 9.897], [0.034, 8.139, 9.516], [4.19, 2.051, 7.6], [7.878, 3.098, 5.583], [2.644, 7.048, 19.684], [4.227, 5.827, 20.224], [1.705, 6.831, 17.863], [9.625, 0.784, 18.299], [0.754, 4.264, 23.951], [9.496, 8.956, 16.844], [4.255, 4.264, 23.951], [0.755, 9.513, 23.952], [9.507, 1.855, 21.942], [2.468, 9.01, 19.5], [0.87, 6.04, 20.214], [7.755, 9.512, 23.951], [0.846, 10.104, 18.766], [2.68, 2.374, 19.738], [8.014, 9.657, 18.414], [4.256, 9.513, 23.951], [0.017, 7.192, 16.587], [6.006, 9.83, 22.132], [6.004, 1.857, 21.942], [9.506, 9.83, 22.131], [10.149, 8.703, 19.355], [5.848, 2.325, 17.643], [9.966, 3.862, 15.149], [2.504, 8.362, 23.522], [4.252, 7.073, 23.889], [3.86, 8.83, 13.453], [9.506, 3.113, 23.524], [1.345, 7.732, 14.995], [4.256, 5.698, 22.421], [7.758, 4.264, 23.952], [7.758, 7.071, 23.892], [4.257, 1.823, 23.898], [9.21, 6.983, 19.841], [2.505, 4.582, 22.133], [2.579, 0.868, 18.416], [0.536, 5.054, 16.183], [9.506, 4.577, 22.129], [6.006, 3.113, 23.525], [9.506, 8.362, 23.523], [7.882, 0.579, 20.261], [0.756, 7.071, 23.896], [4.257, 0.451, 22.426], [2.5, 7.108, 21.938], [4.483, 7.836, 18.398], [0.756, 1.822, 23.897], [4.234, 0.713, 20.26], [5.974, 4.84, 19.65], [2.975, 9.093, 15.16], [2.507, 1.86, 21.943], [6.108, 10.444, 18.622], [9.397, 2.086, 19.892], [2.506, 3.115, 23.526], [0.735, 0.774, 20.345], [0.284, 2.058, 15.612], [4.168, 9.857, 18.591], [6.007, 4.58, 22.133], [6.006, 7.106, 21.94], [6.081, 1.656, 19.765], [7.704, 5.647, 20.341], [0.55, 3.213, 19.733], [7.551, 3.11, 19.654], [7.757, 0.448, 22.424], [0.755, 5.7, 22.422], [8.549, 3.311, 16.653], [2.873, 0.525, 14.536], [7.756, 1.821, 23.894], [0.757, 0.45, 22.425], [7.67, 8.15, 19.525], [7.758, 5.697, 22.422], [9.509, 7.106, 21.94], [6.006, 8.363, 23.521], [2.507, 9.834, 22.134], [7.935, 0.542, 16.341], [6.579, 2.47, 14.555], [1.0, 7.143, 11.81], [7.662, 3.458, 12.231], [2.441, 1.543, 16.338], [1.2, 10.217, 16.59], [4.232, 7.425, 15.7], [8.104, 6.368, 12.546], [2.482, 3.354, 17.962], [0.884, 4.772, 18.313], [1.091, 6.346, 13.536], [2.764, 5.846, 13.564], [4.804, 6.638, 13.594], [8.338, 1.073, 11.64], [6.69, 6.829, 14.876], [5.641, 7.231, 16.932], [3.932, 10.11, 16.666], [9.554, 6.163, 18.029], [9.896, 0.187, 15.837], [6.017, 5.565, 17.802], [7.114, 2.219, 16.351], [4.665, 3.221, 19.858], [6.843, 8.554, 17.03], [4.036, 0.406, 12.667]]}, "structure_after_r2SCAN": {"cell_angstrom": [10.5, 10.5, 29.0], "elements": "Si O Si O O O O O O Si O O O O Si Si O Si O Si O O O O Si O Si Si O O Si O O Si Si Si O O O Si O Si O O O Si Si Si Si O O O O O O O O O O O Si Si O O Si O O Si O O O O Hf O O O O O O O O O O O Hf Hf Hf O Hf O O O O O Hf Hf O O Hf O Hf O O O Hf O O O O Hf Hf O O Hf O O O O Hf Hf O O Hf Hf O O Hf O O Hf O O O Hf Hf O O O Hf O Hf O Hf O O O O O Lu O O O O Lu Nb O Lu O O Nb O O Nb O Nb O O Lu", "tags": "111010101100101011100001100001100000100110101101111001101110001000011100111121222112111212221112212122221211222122212111211211122111122112212222111111111111111111111111", "positions_angstrom": [[6.28, 8.126, 10.975], [9.894, 2.968, 10.637], [2.071, 0.057, 9.594], [9.895, 1.526, 5.976], [8.354, 4.507, 14.39], [2.95, 8.216, 5.254], [3.23, 0.744, 10.528], [3.954, 6.67, 8.679], [0.491, 4.586, 13.37], [8.38, 2.592, 10.991], [7.539, 0.433, 5.208], [5.524, 9.154, 5.179], [0.656, 0.699, 10.139], [8.316, 4.594, 7.62], [7.066, 0.255, 11.23], [4.426, 3.384, 8.502], [5.763, 4.542, 13.674], [7.254, 4.218, 8.817], [1.898, 2.997, 10.287], [0.412, 2.685, 6.519], [1.203, 8.597, 7.166], [1.874, 0.763, 8.144], [1.94, 2.366, 6.103], [7.28, 5.26, 10.045], [8.197, 6.256, 10.904], [10.326, 4.081, 5.954], [7.068, 9.426, 5.65], [8.041, 10.284, 8.249], [0.317, 2.795, 8.148], [5.663, 6.884, 11.715], [3.254, 2.419, 10.947], [9.375, 7.399, 7.2], [2.1, 6.208, 6.749], [9.219, 7.242, 5.582], [4.06, 9.236, 5.909], [2.875, 1.327, 6.954], [10.419, 9.973, 14.116], [3.12, 4.274, 8.174], [8.546, 5.795, 5.257], [8.333, 6.175, 14.156], [6.669, 9.356, 11.997], [1.636, 7.568, 5.976], [7.733, 7.706, 10.358], [5.764, 4.244, 8.149], [7.535, 2.828, 9.629], [7.068, 3.701, 13.577], [8.265, 1.59, 6.085], [4.011, 8.295, 8.909], [0.508, 6.79, 10.278], [3.401, 2.3, 12.502], [7.426, 10.276, 9.71], [0.289, 7.352, 5.049], [3.415, 0.221, 5.91], [9.707, 5.888, 10.488], [2.631, 9.02, 9.507], [9.588, 9.929, 7.913], [9.772, 6.622, 14.774], [4.453, 3.072, 10.08], [5.833, 1.177, 11.592], [7.849, 1.303, 7.664], [10.303, 8.498, 7.963], [2.657, 5.803, 8.223], [1.533, 5.981, 9.36], [7.112, 9.356, 7.282], [8.732, 4.411, 6.076], [4.313, 8.902, 7.46], [8.168, 8.371, 5.048], [0.541, 2.334, 9.708], [5.193, 8.7, 9.911], [0.056, 8.142, 9.514], [4.19, 2.051, 7.6], [7.878, 3.098, 5.583], [3.135, 6.95, 19.559], [4.714, 5.726, 20.127], [2.165, 6.716, 17.748], [10.103, 0.662, 18.176], [1.239, 4.173, 23.842], [9.919, 8.826, 16.738], [4.741, 4.173, 23.842], [1.24, 9.422, 23.843], [9.992, 1.764, 21.833], [2.929, 8.905, 19.415], [1.356, 5.923, 20.106], [8.241, 9.421, 23.842], [1.316, 9.991, 18.673], [3.174, 2.262, 19.638], [8.486, 9.517, 18.351], [4.742, 9.422, 23.842], [0.42, 7.07, 16.511], [6.492, 9.739, 22.023], [6.489, 1.766, 21.833], [9.992, 9.739, 22.022], [10.628, 8.558, 19.205], [6.293, 2.16, 17.558], [10.346, 3.717, 15.052], [2.99, 8.271, 23.413], [4.738, 6.982, 23.78], [4.047, 8.678, 13.377], [9.992, 3.022, 23.415], [1.703, 7.581, 14.93], [4.741, 5.607, 22.312], [8.243, 4.172, 23.843], [8.243, 6.98, 23.783], [4.742, 1.732, 23.789], [9.703, 6.847, 19.746], [2.991, 4.491, 22.024], [3.029, 0.764, 18.322], [0.936, 4.905, 16.056], [9.992, 4.486, 22.02], [6.491, 3.022, 23.416], [9.992, 8.271, 23.414], [8.381, 0.47, 20.158], [1.241, 6.98, 23.786], [4.742, 0.36, 22.317], [2.985, 7.017, 21.829], [4.935, 7.726, 18.334], [1.242, 1.731, 23.788], [4.698, 0.615, 20.156], [6.444, 4.736, 19.562], [3.318, 8.977, 15.14], [2.993, 1.769, 21.834], [6.584, 10.306, 18.568], [9.88, 1.972, 19.768], [2.991, 3.024, 23.417], [1.188, 0.651, 20.248], [0.707, 1.93, 15.5], [4.637, 9.739, 18.494], [6.492, 4.489, 22.024], [6.492, 7.015, 21.831], [6.562, 1.541, 19.663], [8.185, 5.533, 20.233], [1.034, 3.097, 19.609], [8.033, 2.986, 19.541], [8.242, 0.357, 22.315], [1.241, 5.609, 22.313], [8.955, 3.171, 16.548], [3.292, 0.425, 14.504], [8.241, 1.73, 23.785], [1.243, 0.359, 22.316], [8.168, 8.043, 19.497], [8.243, 5.606, 22.313], [9.994, 7.014, 21.831], [6.491, 8.272, 23.412], [2.992, 9.743, 22.025], [8.404, 0.403, 16.177], [6.96, 2.325, 14.479], [1.098, 7.116, 11.772], [7.792, 3.511, 12.169], [2.874, 1.474, 16.262], [1.657, 10.072, 16.506], [4.577, 7.347, 15.669], [8.249, 6.343, 12.553], [2.977, 3.253, 17.852], [1.379, 4.66, 18.188], [1.342, 6.254, 13.442], [3.011, 5.714, 13.38], [5.014, 6.516, 13.6], [8.41, 1.084, 11.603], [7.012, 6.715, 14.91], [6.082, 7.105, 16.82], [4.386, 9.994, 16.591], [10.01, 5.993, 17.946], [10.354, 0.031, 15.721], [6.446, 5.466, 17.72], [7.542, 2.052, 16.252], [5.14, 3.109, 19.76], [7.284, 8.416, 17.001], [4.204, 0.281, 12.562]]}, "run_times": ["melt and quench of 2 cells with the learned potential PET-MAD, 64 runs (168 atoms): 2,389 to 7,216 s each on 4 vCPUs (AMD EPYC, Intel Xeon).", "r²SCAN relaxation, 128 runs (168 atoms): 129 to 948 s each on 16 vCPUs (AMD EPYC, Intel Xeon).", "HSE06 single point, 4 runs (168 atoms): 418 to 875 s each on 16 vCPUs (AMD EPYC, Intel Xeon)."]}